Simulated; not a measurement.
{"material": "amorphous La₀.₇Sr₀.₃O₁.₃₅ on 4H-SiC", "family": "amorphous insulators on GaN and silicon carbide", "design": {"channel": "4H-SiC", "host": "La", "guest": "Sr", "share": 0.3, "nitrogen": 0}, "what": "one periodic stack of amorphous La₀.₇Sr₀.₃O₁.₃₅ and 4H-SiC(0001), with two interfaces", "formula": "La26Sr11C120H24O62Si120", "method": "Quenched from the melt with the learned potential PET-MAD, and partly relaxed in r²SCAN with the channel's inner planes held. The barriers use this stack's line-up, HSE06 edges for the channel, and dielectric-dependent PBE0 edges for the vibrating glass. The channel is two mirrored halves, whose backs are capped with hydrogen and face each other across a gap.", "check_against_measurements": {"summary": "Barriers for holes were compared with 18 photoemission values from three groups, mostly of simple oxides on GaN. A change of insulator within one group's values was 0.63 eV off, against 1.03 eV for predicting no change, but among the metal oxides alone it was hardly better than predicting no change. Barriers for electrons failed the same check (1.6 eV off, no better than no change), and oxynitrides, the interface's own dipole and the other properties are unchecked.", "properties": {"barrier for holes": {"bar": "missed, with an error in a change of 0.63 eV, where 0.5 was allowed and predicting no change gives 1.03", "least_change_taken_as_resolved": "0.65 eV"}}, "failed": {"barrier for electrons": "an error in a change of 1.63 eV, against a bar of 0.50 and 1.60 for predicting no change"}}, "known_limit": "Against 12 measured cases on GaN and SiC, ten of this method's conduction edges were within about 0.8 eV, as often high as low. MgO's was about 3 eV too low, and that of an oxide of Al and Ti 1.5 eV too high. So a change in the barrier for electrons between insulators was no better than predicting none.", "caveats": ["By our own rule, a cell is partly crystallised if its cations' strongest Bragg peak is over half a perfect crystal's. Glassy ones have 0.15 to 0.4 of it, and some lie between.", "The hybrid's gaps of these glasses can miss those of real films by about 2 eV either way. Silica's is 9.9 eV against a measured 8.9 (Afanas'ev and Stesmans, 2000), and MgO's barriers on GaN are 2.3 eV for holes and 0.1 for electrons, against a measured 1.2 and 2.8 (Supardan and colleagues, 2019)."], "quench_ps": 13.8, "partly_crystallised": false, "strongest_bragg_peak_of_the_cations": 0.469, "barriers_ev": {"electrons": -0.075, "holes": 1.698}, "r2scan_gap_at_one_k_point_ev": 0.634, "largest_force_left_ev_angstrom": 0.343, "structure_from_learned_potential": {"lattice_angstrom": [[9.228, 5.328, 0.0], [-9.228, 5.328, 0.0], [0.0, 0.0, 48.727]], "sites_fractional": [["Si", 0.0066, 0.5021, 0.5626], ["Si", 0.1664, 0.8368, 0.5646], ["Si", 0.9952, 0.0065, 0.5638], ["Si", 0.1706, 0.3336, 0.5541], ["Si", 0.3323, 0.6683, 0.5627], ["Si", 0.3374, 0.1672, 0.564], ["Si", 0.5025, 0.4998, 0.565], ["Si", 0.6647, 0.8338, 0.5621], ["Si", 0.5071, 0.0042, 0.5638], ["Si", 0.6731, 0.3384, 0.5647], ["Si", 0.8344, 0.6691, 0.5643], ["Si", 0.8331, 0.1673, 0.5566], ["C", 0.1675, 0.67, 0.5495], ["C", 0.3367, 0.0012, 0.5505], ["C", 0.1681, 0.1656, 0.5494], ["C", 0.3365, 0.5018, 0.5496], ["C", 0.4994, 0.8344, 0.5494], ["C", 0.5034, 0.3351, 0.5507], ["C", 0.6663, 0.6663, 0.5502], ["C", 0.8311, 0.9996, 0.548], ["C", 0.6684, 0.1718, 0.5489], ["C", 0.8384, 0.5033, 0.5504], ["C", 0.9996, 0.839, 0.551], ["C", 0.0031, 0.334, 0.5482], ["Si", 0.1667, 0.6683, 0.5111], ["Si", 0.3342, 0.9998, 0.5117], ["Si", 0.1671, 0.1652, 0.5102], ["Si", 0.3351, 0.5011, 0.5102], ["Si", 0.4994, 0.8337, 0.511], ["Si", 0.5014, 0.3339, 0.5117], ["Si", 0.6667, 0.666, 0.5115], ["Si", 0.8325, 0.999, 0.5099], ["Si", 0.666, 0.1673, 0.5104], ["Si", 0.834, 0.5012, 0.5115], ["Si", 0.9996, 0.834, 0.5118], ["Si", 0.9998, 0.3336, 0.5092], ["C", 0.1667, 0.5, 0.4979], ["C", 0.3333, 0.8333, 0.4979], ["C", 0.1667, 1.0, 0.4979], ["C", 0.3333, 0.3333, 0.4979], ["C", 0.5, 0.6667, 0.4979], ["C", 0.5, 0.1667, 0.4979], ["C", 0.6667, 0.5, 0.4979], ["C", 0.8333, 0.8333, 0.4979], ["C", 0.6667, 1.0, 0.4979], ["C", 0.8333, 0.3333, 0.4979], ["C", 0.0, 0.6667, 0.4979], ["C", 0.0, 0.1667, 0.4979], ["Si", 0.1667, 0.5, 0.4591], ["Si", 0.3333, 0.8333, 0.4591], ["Si", 0.1667, 1.0, 0.4591], ["Si", 0.3333, 0.3333, 0.4591], ["Si", 0.5, 0.6667, 0.4591], ["Si", 0.5, 0.1667, 0.4591], ["Si", 0.6667, 0.5, 0.4591], ["Si", 0.8333, 0.8333, 0.4591], ["Si", 0.6667, 1.0, 0.4591], ["Si", 0.8333, 0.3333, 0.4591], ["Si", 0.0, 0.6667, 0.4591], ["Si", 0.0, 0.1667, 0.4591], ["C", 0.1667, 0.6667, 0.4461], ["C", 0.3333, 0.0, 0.4461], ["C", 0.1667, 0.1667, 0.4461], ["C", 0.3333, 0.5, 0.4461], ["C", 0.5, 0.8333, 0.4461], ["C", 0.5, 0.3333, 0.4461], ["C", 0.6667, 0.6667, 0.4461], ["C", 0.8333, 0.0, 0.4461], ["C", 0.6667, 0.1667, 0.4461], ["C", 0.8333, 0.5, 0.4461], ["C", 0.0, 0.8333, 0.4461], ["C", 0.0, 0.3333, 0.4461], ["Si", 0.1667, 0.6667, 0.4074], ["Si", 0.3333, 0.0, 0.4074], ["Si", 0.1667, 0.1667, 0.4074], ["Si", 0.3333, 0.5, 0.4074], ["Si", 0.5, 0.8333, 0.4074], ["Si", 0.5, 0.3333, 0.4074], ["Si", 0.6667, 0.6667, 0.4074], ["Si", 0.8333, 0.0, 0.4074], ["Si", 0.6667, 0.1667, 0.4074], ["Si", 0.8333, 0.5, 0.4074], ["Si", 0.0, 0.8333, 0.4074], ["Si", 0.0, 0.3333, 0.4074], ["C", 1.0, 0.5, 0.3946], ["C", 0.1667, 0.8333, 0.3946], ["C", 0.0, 0.0, 0.3946], ["C", 0.1667, 0.3333, 0.3946], ["C", 0.3333, 0.6667, 0.3946], ["C", 0.3333, 0.1667, 0.3946], ["C", 0.5, 0.5, 0.3946], ["C", 0.6667, 0.8333, 0.3946], ["C", 0.5, 1.0, 0.3946], ["C", 0.6667, 0.3333, 0.3946], ["C", 0.8333, 0.6667, 0.3946], ["C", 0.8333, 0.1667, 0.3946], ["Si", 1.0, 0.5, 0.3557], ["Si", 0.1667, 0.8333, 0.3557], ["Si", 0.0, 0.0, 0.3557], ["Si", 0.1667, 0.3333, 0.3557], ["Si", 0.3333, 0.6667, 0.3557], ["Si", 0.3333, 0.1667, 0.3557], ["Si", 0.5, 0.5, 0.3557], ["Si", 0.6667, 0.8333, 0.3557], ["Si", 0.5, 1.0, 0.3557], ["Si", 0.6667, 0.3333, 0.3557], ["Si", 0.8333, 0.6667, 0.3557], ["Si", 0.8333, 0.1667, 0.3557], ["C", 0.1667, 0.6667, 0.3428], ["C", 0.3333, 0.0, 0.3428], ["C", 0.1667, 0.1667, 0.3428], ["C", 0.3333, 0.5, 0.3428], ["C", 0.5, 0.8333, 0.3428], ["C", 0.5, 0.3333, 0.3428], ["C", 0.6667, 0.6667, 0.3428], ["C", 0.8333, 0.0, 0.3428], ["C", 0.6667, 0.1667, 0.3428], ["C", 0.8333, 0.5, 0.3428], ["C", 0.0, 0.8333, 0.3428], ["C", 0.0, 0.3333, 0.3428], ["H", 0.1667, 0.6667, 0.3208], ["H", 0.3333, 0.0, 0.3208], ["H", 0.1667, 0.1667, 0.3208], ["H", 0.3333, 0.5, 0.3208], ["H", 0.5, 0.8333, 0.3208], ["H", 0.5, 0.3333, 0.3208], ["H", 0.6667, 0.6667, 0.3208], ["H", 0.8333, 0.0, 0.3208], ["H", 0.6667, 0.1667, 0.3208], ["H", 0.8333, 0.5, 0.3208], ["H", 0.0, 0.8333, 0.3208], ["H", 0.0, 0.3333, 0.3208], ["Si", 0.0088, 0.5016, 0.001], ["Si", 0.166, 0.8325, 0.9999], ["Si", 0.9982, 0.9973, 0.9991], ["Si", 0.1608, 0.3261, 0.001], ["Si", 0.3382, 0.6776, 0.0015], ["Si", 0.3318, 0.1677, 0.9994], ["Si", 0.4972, 0.5046, 0.9985], ["Si", 0.6679, 0.8384, 0.9986], ["Si", 0.498, 0.0069, 0.0009], ["Si", 0.6649, 0.335, 0.999], ["Si", 0.8352, 0.6625, 0.9985], ["Si", 0.8295, 0.1692, 0.999], ["C", 0.1693, 0.6703, 0.0138], ["C", 0.3299, 0.0014, 0.0132], ["C", 0.1649, 0.163, 0.013], ["C", 0.3297, 0.5016, 0.0119], ["C", 0.5047, 0.8407, 0.0134], ["C", 0.4984, 0.3368, 0.0118], ["C", 0.6677, 0.6688, 0.011], ["C", 0.834, 0.003, 0.0118], ["C", 0.6659, 0.1705, 0.0129], ["C", 0.8359, 0.4984, 0.0122], ["C", 0.9981, 0.8314, 0.0122], ["C", 0.9979, 0.331, 0.0134], ["Si", 0.167, 0.6675, 0.0522], ["Si", 0.3324, 0.0003, 0.0517], ["Si", 0.1662, 0.1655, 0.0517], ["Si", 0.3328, 0.5002, 0.0514], ["Si", 0.5013, 0.8349, 0.0519], ["Si", 0.4998, 0.334, 0.0511], ["Si", 0.667, 0.6671, 0.0508], ["Si", 0.8333, 0.0005, 0.0511], ["Si", 0.6669, 0.1677, 0.0516], ["Si", 0.8336, 0.4996, 0.0513], ["Si", 0.9994, 0.8329, 0.0513], ["Si", 0.9992, 0.3325, 0.0519], ["C", 0.1667, 0.5, 0.0645], ["C", 0.3333, 0.8333, 0.0645], ["C", 0.1667, 1.0, 0.0645], ["C", 0.3333, 0.3333, 0.0645], ["C", 0.5, 0.6667, 0.0645], ["C", 0.5, 0.1667, 0.0645], ["C", 0.6667, 0.5, 0.0645], ["C", 0.8333, 0.8333, 0.0645], ["C", 0.6667, 1.0, 0.0645], ["C", 0.8333, 0.3333, 0.0645], ["C", 0.0, 0.6667, 0.0645], ["C", 0.0, 0.1667, 0.0645], ["Si", 0.1667, 0.5, 0.1033], ["Si", 0.3333, 0.8333, 0.1033], ["Si", 0.1667, 1.0, 0.1033], ["Si", 0.3333, 0.3333, 0.1033], ["Si", 0.5, 0.6667, 0.1033], ["Si", 0.5, 0.1667, 0.1033], ["Si", 0.6667, 0.5, 0.1033], ["Si", 0.8333, 0.8333, 0.1033], ["Si", 0.6667, 1.0, 0.1033], ["Si", 0.8333, 0.3333, 0.1033], ["Si", 0.0, 0.6667, 0.1033], ["Si", 0.0, 0.1667, 0.1033], ["C", 0.1667, 0.6667, 0.1163], ["C", 0.3333, 0.0, 0.1163], ["C", 0.1667, 0.1667, 0.1163], ["C", 0.3333, 0.5, 0.1163], ["C", 0.5, 0.8333, 0.1163], ["C", 0.5, 0.3333, 0.1163], ["C", 0.6667, 0.6667, 0.1163], ["C", 0.8333, 0.0, 0.1163], ["C", 0.6667, 0.1667, 0.1163], ["C", 0.8333, 0.5, 0.1163], ["C", 0.0, 0.8333, 0.1163], ["C", 0.0, 0.3333, 0.1163], ["Si", 0.1667, 0.6667, 0.155], ["Si", 0.3333, 0.0, 0.155], ["Si", 0.1667, 0.1667, 0.155], ["Si", 0.3333, 0.5, 0.155], ["Si", 0.5, 0.8333, 0.155], ["Si", 0.5, 0.3333, 0.155], ["Si", 0.6667, 0.6667, 0.155], ["Si", 0.8333, 0.0, 0.155], ["Si", 0.6667, 0.1667, 0.155], ["Si", 0.8333, 0.5, 0.155], ["Si", 0.0, 0.8333, 0.155], ["Si", 0.0, 0.3333, 0.155], ["C", 1.0, 0.5, 0.1678], ["C", 0.1667, 0.8333, 0.1678], ["C", 0.0, 0.0, 0.1678], ["C", 0.1667, 0.3333, 0.1678], ["C", 0.3333, 0.6667, 0.1678], ["C", 0.3333, 0.1667, 0.1678], ["C", 0.5, 0.5, 0.1678], ["C", 0.6667, 0.8333, 0.1678], ["C", 0.5, 1.0, 0.1678], ["C", 0.6667, 0.3333, 0.1678], ["C", 0.8333, 0.6667, 0.1678], ["C", 0.8333, 0.1667, 0.1678], ["Si", 1.0, 0.5, 0.2067], ["Si", 0.1667, 0.8333, 0.2067], ["Si", 0.0, 0.0, 0.2067], ["Si", 0.1667, 0.3333, 0.2067], ["Si", 0.3333, 0.6667, 0.2067], ["Si", 0.3333, 0.1667, 0.2067], ["Si", 0.5, 0.5, 0.2067], ["Si", 0.6667, 0.8333, 0.2067], ["Si", 0.5, 1.0, 0.2067], ["Si", 0.6667, 0.3333, 0.2067], ["Si", 0.8333, 0.6667, 0.2067], ["Si", 0.8333, 0.1667, 0.2067], ["C", 0.1667, 0.6667, 0.2196], ["C", 0.3333, 0.0, 0.2196], ["C", 0.1667, 0.1667, 0.2196], ["C", 0.3333, 0.5, 0.2196], ["C", 0.5, 0.8333, 0.2196], ["C", 0.5, 0.3333, 0.2196], ["C", 0.6667, 0.6667, 0.2196], ["C", 0.8333, 0.0, 0.2196], ["C", 0.6667, 0.1667, 0.2196], ["C", 0.8333, 0.5, 0.2196], ["C", 0.0, 0.8333, 0.2196], ["C", 0.0, 0.3333, 0.2196], ["H", 0.1667, 0.6667, 0.2416], ["H", 0.3333, 0.0, 0.2416], ["H", 0.1667, 0.1667, 0.2416], ["H", 0.3333, 0.5, 0.2416], ["H", 0.5, 0.8333, 0.2416], ["H", 0.5, 0.3333, 0.2416], ["H", 0.6667, 0.6667, 0.2416], ["H", 0.8333, 0.0, 0.2416], ["H", 0.6667, 0.1667, 0.2416], ["H", 0.8333, 0.5, 0.2416], ["H", 0.0, 0.8333, 0.2416], ["H", 0.0, 0.3333, 0.2416], ["O", 0.0363, 0.24, 0.7027], ["La", 0.395, 0.5409, 0.8775], ["O", 0.3263, 0.6533, 0.5952], ["O", 0.8966, 0.7621, 0.8411], ["Sr", 0.7887, 0.7738, 0.9339], ["O", 0.9694, 0.5463, 0.711], ["O", 0.6603, 0.3466, 0.8988], ["O", 0.0715, 0.2338, 0.8402], ["O", 0.3538, 0.7049, 0.9679], ["O", 0.2973, 0.3536, 0.9105], ["O", 0.4849, 0.511, 0.9647], ["O", 0.039, 0.5048, 0.9678], ["La", 0.2389, 0.5064, 0.9412], ["O", 0.6906, 0.7386, 0.7191], ["O", 0.8254, 0.6424, 0.7798], ["O", 0.3262, 0.1678, 0.9652], ["O", 0.9838, 0.0394, 0.5959], ["Sr", 0.4872, 0.5, 0.7501], ["La", 0.9675, 0.6325, 0.8098], ["La", 0.4563, 0.071, 0.7035], ["O", 0.1135, 0.9708, 0.7054], ["La", 0.212, 0.4725, 0.6305], ["O", 0.1895, 0.7001, 0.7865], ["La", 0.6674, 0.7001, 0.6303], ["Sr", 0.4918, 0.3073, 0.6324], ["O", 0.7572, 0.932, 0.652], ["La", 0.4899, 0.7214, 0.6904], ["Sr", 0.354, 0.8453, 0.6263], ["Sr", 0.704, 0.7424, 0.8071], ["La", 0.7861, 0.09, 0.6191], ["La", 0.8762, 0.3024, 0.6893], ["O", 0.6682, 0.0511, 0.7071], ["La", 0.5619, 0.1261, 0.8777], ["O", 0.3426, 0.0102, 0.6627], ["O", 0.3536, 0.6935, 0.9062], ["O", 0.7099, 0.3556, 0.6648], ["O", 0.2294, 0.3962, 0.7749], ["O", 0.4889, 0.0197, 0.9678], ["O", 0.6666, 0.8487, 0.9646], ["O", 0.898, 0.0139, 0.754], ["Sr", 0.9792, 0.8417, 0.7481], ["O", 0.4883, 0.307, 0.7168], ["O", 0.3254, 0.1644, 0.5966], ["La", 0.9739, 0.1607, 0.9345], ["O", 0.8236, 0.0032, 0.8126], ["O", 0.1663, 0.8283, 0.9662], ["La", 0.3404, 0.9578, 0.7936], ["O", 0.1941, 0.5829, 0.8497], ["La", 0.8913, 0.5172, 0.6289], ["La", 0.8663, 0.4645, 0.9372], ["O", 0.8247, 0.1753, 0.9652], ["O", 0.832, 0.4145, 0.8365], ["O", 0.9731, 0.9828, 0.9049], ["Sr", 0.1979, 0.7573, 0.8818], ["O", 0.6125, 0.6036, 0.9003], ["Sr", 0.8871, 0.9741, 0.6953], ["O", 0.5083, 0.7099, 0.7761], ["O", 0.4967, 0.4995, 0.5981], ["La", 0.9209, 0.0046, 0.8576], ["O", 0.5582, 0.0526, 0.7737], ["O", 0.2426, 0.2723, 0.6493], ["O", 0.0147, 0.3809, 0.9123], ["O", 0.8293, 0.6643, 0.5976], ["O", 0.5388, 0.0186, 0.5964], ["O", 0.5546, 0.5285, 0.6658], ["La", 0.2603, 0.2738, 0.6951], ["O", 0.9372, 0.3002, 0.6438], ["O", 0.8845, 0.6983, 0.6619], ["O", 0.4996, 0.5777, 0.8353], ["La", 0.182, 0.9819, 0.936], ["O", 0.776, 0.1163, 0.8693], ["Sr", 0.7111, 0.1509, 0.8149], ["La", 0.7586, 0.5621, 0.8713], ["O", 0.3441, 0.5124, 0.7138], ["O", 0.3322, 0.8062, 0.7125], ["La", 0.6563, 0.9293, 0.75], ["La", 0.7094, 0.5256, 0.695], ["Sr", 0.1809, 0.5666, 0.7385], ["O", 0.1482, 0.996, 0.7852], ["O", 0.4251, 0.6816, 0.6476], ["La", 0.4906, 0.3557, 0.934], ["O", 0.1636, 0.8389, 0.5975], ["O", 0.6589, 0.3387, 0.9653], ["O", 0.1265, 0.6228, 0.6495], ["O", 0.842, 0.6474, 0.965], ["La", 0.9872, 0.367, 0.8647], ["La", 0.1147, 0.7651, 0.6846], ["La", 0.0579, 0.1512, 0.7886], ["O", 0.6758, 0.8517, 0.5949], ["La", 0.3133, 0.5765, 0.8068], ["O", 0.686, 0.3389, 0.5977], ["La", 0.5021, 0.8842, 0.9378], ["Sr", 0.1398, 0.0191, 0.6283], ["O", 0.1462, 0.3029, 0.9676], ["O", 0.9523, 0.6429, 0.9002], ["O", 0.0199, 0.4769, 0.5947], ["O", 0.9973, 0.9911, 0.965], ["O", 0.467, 0.0457, 0.8349], ["O", 0.3687, 0.9866, 0.906]]}, "structure_after_r2scan": {"lattice_angstrom": [[9.228, 5.328, 0.0], [-9.228, 5.328, 0.0], [0.0, 0.0, 48.727]], "sites_fractional": [["Si", 0.0071, 0.5011, 0.5621], ["Si", 0.1668, 0.8342, 0.565], ["Si", 0.9974, 0.0064, 0.5635], ["Si", 0.1704, 0.3318, 0.554], ["Si", 0.3316, 0.6665, 0.5626], ["Si", 0.3357, 0.1646, 0.5642], ["Si", 0.5009, 0.497, 0.565], ["Si", 0.6623, 0.8304, 0.5621], ["Si", 0.5047, 0.0007, 0.5643], ["Si", 0.6737, 0.3383, 0.5652], ["Si", 0.8356, 0.6682, 0.5645], ["Si", 0.8323, 0.1658, 0.5525], ["C", 0.1675, 0.6688, 0.5493], ["C", 0.336, 0.9994, 0.5508], ["C", 0.1685, 0.1647, 0.5491], ["C", 0.3358, 0.5001, 0.5495], ["C", 0.4988, 0.8327, 0.5494], ["C", 0.503, 0.3327, 0.5511], ["C", 0.6663, 0.6645, 0.5505], ["C", 0.8308, 0.998, 0.5483], ["C", 0.6677, 0.1701, 0.5495], ["C", 0.8384, 0.5022, 0.5505], ["C", 0.0004, 0.8381, 0.5513], ["C", 0.0021, 0.3322, 0.5476], ["Si", 0.1667, 0.6687, 0.5111], ["Si", 0.3339, 0.9991, 0.5119], ["Si", 0.1676, 0.1654, 0.51], ["Si", 0.335, 0.5006, 0.5102], ["Si", 0.4986, 0.8331, 0.5111], ["Si", 0.5015, 0.3337, 0.512], ["Si", 0.6663, 0.6653, 0.5117], ["Si", 0.8324, 0.9981, 0.5095], ["Si", 0.6652, 0.1669, 0.5101], ["Si", 0.8341, 0.5015, 0.5116], ["Si", 0.0002, 0.834, 0.512], ["Si", 0.0004, 0.334, 0.5085], ["C", 0.1667, 0.5, 0.4979], ["C", 0.3333, 0.8333, 0.4979], ["C", 0.1667, 1.0, 0.4979], ["C", 0.3333, 0.3333, 0.4979], ["C", 0.5, 0.6667, 0.4979], ["C", 0.5, 0.1667, 0.4979], ["C", 0.6667, 0.5, 0.4979], ["C", 0.8333, 0.8333, 0.4979], ["C", 0.6667, 1.0, 0.4979], ["C", 0.8333, 0.3333, 0.4979], ["C", 0.0, 0.6667, 0.4979], ["C", 0.0, 0.1667, 0.4979], ["Si", 0.1667, 0.5, 0.4591], ["Si", 0.3333, 0.8333, 0.4591], ["Si", 0.1667, 1.0, 0.4591], ["Si", 0.3333, 0.3333, 0.4591], ["Si", 0.5, 0.6667, 0.4591], ["Si", 0.5, 0.1667, 0.4591], ["Si", 0.6667, 0.5, 0.4591], ["Si", 0.8333, 0.8333, 0.4591], ["Si", 0.6667, 1.0, 0.4591], ["Si", 0.8333, 0.3333, 0.4591], ["Si", 0.0, 0.6667, 0.4591], ["Si", 0.0, 0.1667, 0.4591], ["C", 0.1667, 0.6667, 0.4461], ["C", 0.3333, 0.0, 0.4461], ["C", 0.1667, 0.1667, 0.4461], ["C", 0.3333, 0.5, 0.4461], ["C", 0.5, 0.8333, 0.4461], ["C", 0.5, 0.3333, 0.4461], ["C", 0.6667, 0.6667, 0.4461], ["C", 0.8333, 0.0, 0.4461], ["C", 0.6667, 0.1667, 0.4461], ["C", 0.8333, 0.5, 0.4461], ["C", 0.0, 0.8333, 0.4461], ["C", 0.0, 0.3333, 0.4461], ["Si", 0.1667, 0.6667, 0.4074], ["Si", 0.3333, 0.0, 0.4074], ["Si", 0.1667, 0.1667, 0.4074], ["Si", 0.3333, 0.5, 0.4074], ["Si", 0.5, 0.8333, 0.4074], ["Si", 0.5, 0.3333, 0.4074], ["Si", 0.6667, 0.6667, 0.4074], ["Si", 0.8333, 0.0, 0.4074], ["Si", 0.6667, 0.1667, 0.4074], ["Si", 0.8333, 0.5, 0.4074], ["Si", 0.0, 0.8333, 0.4074], ["Si", 0.0, 0.3333, 0.4074], ["C", 1.0, 0.5, 0.3946], ["C", 0.1667, 0.8333, 0.3946], ["C", 0.0, 0.0, 0.3946], ["C", 0.1667, 0.3333, 0.3946], ["C", 0.3333, 0.6667, 0.3946], ["C", 0.3333, 0.1667, 0.3946], ["C", 0.5, 0.5, 0.3946], ["C", 0.6667, 0.8333, 0.3946], ["C", 0.5, 1.0, 0.3946], ["C", 0.6667, 0.3333, 0.3946], ["C", 0.8333, 0.6667, 0.3946], ["C", 0.8333, 0.1667, 0.3946], ["Si", 1.0, 0.5, 0.3557], ["Si", 0.1667, 0.8333, 0.3557], ["Si", 0.0, 0.0, 0.3557], ["Si", 0.1667, 0.3333, 0.3557], ["Si", 0.3333, 0.6667, 0.3557], ["Si", 0.3333, 0.1667, 0.3557], ["Si", 0.5, 0.5, 0.3557], ["Si", 0.6667, 0.8333, 0.3557], ["Si", 0.5, 1.0, 0.3557], ["Si", 0.6667, 0.3333, 0.3557], ["Si", 0.8333, 0.6667, 0.3557], ["Si", 0.8333, 0.1667, 0.3557], ["C", 0.1667, 0.6667, 0.3428], ["C", 0.3333, 0.0, 0.3428], ["C", 0.1667, 0.1667, 0.3428], ["C", 0.3333, 0.5, 0.3428], ["C", 0.5, 0.8333, 0.3428], ["C", 0.5, 0.3333, 0.3428], ["C", 0.6667, 0.6667, 0.3428], ["C", 0.8333, 0.0, 0.3428], ["C", 0.6667, 0.1667, 0.3428], ["C", 0.8333, 0.5, 0.3428], ["C", 0.0, 0.8333, 0.3428], ["C", 0.0, 0.3333, 0.3428], ["H", 0.1667, 0.6667, 0.3208], ["H", 0.3333, 0.0, 0.3208], ["H", 0.1667, 0.1667, 0.3208], ["H", 0.3333, 0.5, 0.3208], ["H", 0.5, 0.8333, 0.3208], ["H", 0.5, 0.3333, 0.3208], ["H", 0.6667, 0.6667, 0.3208], ["H", 0.8333, 0.0, 0.3208], ["H", 0.6667, 0.1667, 0.3208], ["H", 0.8333, 0.5, 0.3208], ["H", 0.0, 0.8333, 0.3208], ["H", 0.0, 0.3333, 0.3208], ["Si", 0.0095, 0.5011, 0.0013], ["Si", 0.1675, 0.8322, 0.0003], ["Si", 0.9973, 0.996, 0.0], ["Si", 0.1566, 0.3208, 0.0011], ["Si", 0.3358, 0.6731, 0.0015], ["Si", 0.33, 0.1643, 0.9998], ["Si", 0.4975, 0.5018, 0.998], ["Si", 0.6676, 0.8404, 0.9987], ["Si", 0.4984, 0.0062, 0.0014], ["Si", 0.6646, 0.3335, 0.9997], ["Si", 0.8377, 0.6621, 0.9984], ["Si", 0.8292, 0.1713, 0.0001], ["C", 0.1693, 0.6694, 0.0141], ["C", 0.3306, 0.0002, 0.0136], ["C", 0.1643, 0.1612, 0.0135], ["C", 0.3289, 0.4978, 0.0115], ["C", 0.5026, 0.8382, 0.0133], ["C", 0.4977, 0.335, 0.0119], ["C", 0.6682, 0.6688, 0.0102], ["C", 0.8335, 0.0036, 0.0122], ["C", 0.6649, 0.1696, 0.0137], ["C", 0.8361, 0.4977, 0.0124], ["C", 0.9988, 0.8305, 0.0125], ["C", 0.9981, 0.3312, 0.014], ["Si", 0.1671, 0.6674, 0.0522], ["Si", 0.3324, 0.0, 0.0518], ["Si", 0.1661, 0.1652, 0.0518], ["Si", 0.3323, 0.4992, 0.0511], ["Si", 0.5009, 0.8345, 0.0518], ["Si", 0.4994, 0.3336, 0.0511], ["Si", 0.6672, 0.6671, 0.0505], ["Si", 0.8332, 0.0006, 0.0512], ["Si", 0.6666, 0.1675, 0.0519], ["Si", 0.8338, 0.4995, 0.0513], ["Si", 0.9996, 0.8326, 0.0513], ["Si", 0.9992, 0.3325, 0.0521], ["C", 0.1667, 0.5, 0.0645], ["C", 0.3333, 0.8333, 0.0645], ["C", 0.1667, 1.0, 0.0645], ["C", 0.3333, 0.3333, 0.0645], ["C", 0.5, 0.6667, 0.0645], ["C", 0.5, 0.1667, 0.0645], ["C", 0.6667, 0.5, 0.0645], ["C", 0.8333, 0.8333, 0.0645], ["C", 0.6667, 1.0, 0.0645], ["C", 0.8333, 0.3333, 0.0645], ["C", 0.0, 0.6667, 0.0645], ["C", 0.0, 0.1667, 0.0645], ["Si", 0.1667, 0.5, 0.1033], ["Si", 0.3333, 0.8333, 0.1033], ["Si", 0.1667, 1.0, 0.1033], ["Si", 0.3333, 0.3333, 0.1033], ["Si", 0.5, 0.6667, 0.1033], ["Si", 0.5, 0.1667, 0.1033], ["Si", 0.6667, 0.5, 0.1033], ["Si", 0.8333, 0.8333, 0.1033], ["Si", 0.6667, 1.0, 0.1033], ["Si", 0.8333, 0.3333, 0.1033], ["Si", 0.0, 0.6667, 0.1033], ["Si", 0.0, 0.1667, 0.1033], ["C", 0.1667, 0.6667, 0.1163], ["C", 0.3333, 0.0, 0.1163], ["C", 0.1667, 0.1667, 0.1163], ["C", 0.3333, 0.5, 0.1163], ["C", 0.5, 0.8333, 0.1163], ["C", 0.5, 0.3333, 0.1163], ["C", 0.6667, 0.6667, 0.1163], ["C", 0.8333, 0.0, 0.1163], ["C", 0.6667, 0.1667, 0.1163], ["C", 0.8333, 0.5, 0.1163], ["C", 0.0, 0.8333, 0.1163], ["C", 0.0, 0.3333, 0.1163], ["Si", 0.1667, 0.6667, 0.155], ["Si", 0.3333, 0.0, 0.155], ["Si", 0.1667, 0.1667, 0.155], ["Si", 0.3333, 0.5, 0.155], ["Si", 0.5, 0.8333, 0.155], ["Si", 0.5, 0.3333, 0.155], ["Si", 0.6667, 0.6667, 0.155], ["Si", 0.8333, 0.0, 0.155], ["Si", 0.6667, 0.1667, 0.155], ["Si", 0.8333, 0.5, 0.155], ["Si", 0.0, 0.8333, 0.155], ["Si", 0.0, 0.3333, 0.155], ["C", 1.0, 0.5, 0.1678], ["C", 0.1667, 0.8333, 0.1678], ["C", 0.0, 0.0, 0.1678], ["C", 0.1667, 0.3333, 0.1678], ["C", 0.3333, 0.6667, 0.1678], ["C", 0.3333, 0.1667, 0.1678], ["C", 0.5, 0.5, 0.1678], ["C", 0.6667, 0.8333, 0.1678], ["C", 0.5, 1.0, 0.1678], ["C", 0.6667, 0.3333, 0.1678], ["C", 0.8333, 0.6667, 0.1678], ["C", 0.8333, 0.1667, 0.1678], ["Si", 1.0, 0.5, 0.2067], ["Si", 0.1667, 0.8333, 0.2067], ["Si", 0.0, 0.0, 0.2067], ["Si", 0.1667, 0.3333, 0.2067], ["Si", 0.3333, 0.6667, 0.2067], ["Si", 0.3333, 0.1667, 0.2067], ["Si", 0.5, 0.5, 0.2067], ["Si", 0.6667, 0.8333, 0.2067], ["Si", 0.5, 1.0, 0.2067], ["Si", 0.6667, 0.3333, 0.2067], ["Si", 0.8333, 0.6667, 0.2067], ["Si", 0.8333, 0.1667, 0.2067], ["C", 0.1667, 0.6667, 0.2196], ["C", 0.3333, 0.0, 0.2196], ["C", 0.1667, 0.1667, 0.2196], ["C", 0.3333, 0.5, 0.2196], ["C", 0.5, 0.8333, 0.2196], ["C", 0.5, 0.3333, 0.2196], ["C", 0.6667, 0.6667, 0.2196], ["C", 0.8333, 0.0, 0.2196], ["C", 0.6667, 0.1667, 0.2196], ["C", 0.8333, 0.5, 0.2196], ["C", 0.0, 0.8333, 0.2196], ["C", 0.0, 0.3333, 0.2196], ["H", 0.1667, 0.6667, 0.2416], ["H", 0.3333, 0.0, 0.2416], ["H", 0.1667, 0.1667, 0.2416], ["H", 0.3333, 0.5, 0.2416], ["H", 0.5, 0.8333, 0.2416], ["H", 0.5, 0.3333, 0.2416], ["H", 0.6667, 0.6667, 0.2416], ["H", 0.8333, 0.0, 0.2416], ["H", 0.6667, 0.1667, 0.2416], ["H", 0.8333, 0.5, 0.2416], ["H", 0.0, 0.8333, 0.2416], ["H", 0.0, 0.3333, 0.2416], ["O", 0.0288, 0.2059, 0.7052], ["La", 0.381, 0.5075, 0.8777], ["O", 0.3266, 0.6503, 0.595], ["O", 0.8677, 0.7179, 0.8373], ["Sr", 0.7446, 0.7354, 0.9364], ["O", 0.9792, 0.5293, 0.7118], ["O", 0.6519, 0.3111, 0.8993], ["O", 0.0438, 0.1915, 0.8455], ["O", 0.3484, 0.6913, 0.9679], ["O", 0.2923, 0.3248, 0.9107], ["O", 0.489, 0.5047, 0.9639], ["O", 0.0426, 0.5045, 0.9682], ["La", 0.2392, 0.4843, 0.9419], ["O", 0.6812, 0.6989, 0.718], ["O", 0.7708, 0.5998, 0.7768], ["O", 0.3201, 0.1586, 0.9659], ["O", 0.9867, 0.0437, 0.5954], ["Sr", 0.5197, 0.489, 0.7508], ["La", 0.9206, 0.5877, 0.8068], ["La", 0.5042, 0.095, 0.697], ["O", 0.0838, 0.9386, 0.7076], ["La", 0.2196, 0.4589, 0.629], ["O", 0.165, 0.6867, 0.7906], ["La", 0.6678, 0.6915, 0.6292], ["Sr", 0.4887, 0.295, 0.6315], ["O", 0.7809, 0.9329, 0.6496], ["La", 0.4711, 0.6643, 0.6909], ["Sr", 0.3563, 0.8337, 0.6267], ["Sr", 0.6811, 0.7334, 0.8065], ["La", 0.794, 0.0837, 0.618], ["La", 0.9048, 0.3024, 0.6879], ["O", 0.6879, 0.0477, 0.7072], ["La", 0.5521, 0.0922, 0.879], ["O", 0.3253, 0.99, 0.6632], ["O", 0.3548, 0.674, 0.9056], ["O", 0.6823, 0.2917, 0.6708], ["O", 0.1509, 0.361, 0.7807], ["O", 0.4955, 0.0229, 0.9683], ["O", 0.6672, 0.8593, 0.9648], ["O", 0.8293, 0.9608, 0.7623], ["Sr", 0.9375, 0.8199, 0.7492], ["O", 0.4966, 0.294, 0.7171], ["O", 0.3165, 0.158, 0.5967], ["La", 0.9346, 0.128, 0.9357], ["O", 0.781, 0.9808, 0.8211], ["O", 0.1729, 0.8296, 0.9667], ["La", 0.3014, 0.937, 0.7955], ["O", 0.1837, 0.5436, 0.8523], ["La", 0.9078, 0.5198, 0.6281], ["La", 0.8672, 0.4479, 0.9384], ["O", 0.8228, 0.187, 0.9666], ["O", 0.8077, 0.3755, 0.8357], ["O", 0.9468, 0.9371, 0.908], ["Sr", 0.1971, 0.7357, 0.8809], ["O", 0.6007, 0.563, 0.9], ["Sr", 0.8614, 0.9511, 0.6958], ["O", 0.4713, 0.6699, 0.7736], ["O", 0.4913, 0.4928, 0.5982], ["La", 0.8895, 0.9686, 0.8631], ["O", 0.5201, 0.0246, 0.7738], ["O", 0.2438, 0.2633, 0.6513], ["O", 0.0138, 0.3587, 0.9145], ["O", 0.8337, 0.6627, 0.5978], ["O", 0.5356, 0.016, 0.5968], ["O", 0.5726, 0.512, 0.6633], ["La", 0.2468, 0.2269, 0.6974], ["O", 0.947, 0.2954, 0.6415], ["O", 0.8978, 0.677, 0.6625], ["O", 0.4779, 0.5579, 0.8342], ["La", 0.1618, 0.9705, 0.9365], ["O", 0.7698, 0.0826, 0.8842], ["Sr", 0.6757, 0.1272, 0.8125], ["La", 0.7474, 0.5269, 0.8712], ["O", 0.3326, 0.465, 0.7163], ["O", 0.3572, 0.7822, 0.7145], ["La", 0.5956, 0.8945, 0.7481], ["La", 0.7199, 0.5091, 0.6946], ["Sr", 0.1835, 0.5389, 0.7415], ["O", 0.1115, 0.9741, 0.7864], ["O", 0.4341, 0.6661, 0.6467], ["La", 0.4854, 0.3305, 0.9342], ["O", 0.1632, 0.8304, 0.598], ["O", 0.66, 0.3388, 0.9661], ["O", 0.1343, 0.6074, 0.651], ["O", 0.8491, 0.6465, 0.9649], ["La", 0.9686, 0.3403, 0.868], ["La", 0.1298, 0.7604, 0.6872], ["La", 0.011, 0.1187, 0.7943], ["O", 0.6746, 0.8483, 0.5948], ["La", 0.2873, 0.5519, 0.8084], ["O", 0.6888, 0.3389, 0.5982], ["La", 0.4822, 0.8735, 0.9386], ["Sr", 0.131, 0.0048, 0.6288], ["O", 0.1305, 0.2872, 0.968], ["O", 0.9476, 0.5918, 0.8954], ["O", 0.0243, 0.471, 0.5938], ["O", 0.9909, 0.9848, 0.9662], ["O", 0.4429, 0.0125, 0.8359], ["O", 0.3549, 0.9688, 0.9063]]}, "definitions": "The barrier for holes is the channel's valence edge less the insulator's, and that for electrons is the insulator's conduction edge less the channel's. By our own rule, the glass's valence edge passes over one filled level for every 20 anions, which in oxides usually puts it 0.2 to 0.7 eV under the highest, and with nitrogen can put it further. Its conduction edge passes over up to as many empty levels that are spread over fewer than ten atoms.", "run_times": ["r²SCAN and HSE06 on the channel's crystal (8 atoms): 8 s on 16 vCPUs (Intel Xeon).", "melt, quench and vibrations of the glass with PET-MAD, 6 runs (94 atoms): 1,243 to 1,308 s each on 4 vCPUs (AMD EPYC).", "r²SCAN relaxation of the glass in the DFT code, 6 runs (94 atoms): 327 to 1,416 s each on 16 vCPUs (Intel Xeon).", "levels of the glass in the DFT code, once with HSE06 and twice with dielectric-dependent PBE0, 6 runs (94 atoms): 475 to 871 s each on 16 vCPUs (Intel Xeon).", "melt and quench of the insulator on the channel with PET-MAD, 10 runs (267 atoms): 1,314 to 2,033 s each on 16 vCPUs (AMD EPYC).", "r²SCAN relaxation of the stack in the DFT code, 10 runs (363 atoms): 246 to 812 s each on 16 vCPUs (Intel Xeon)."]}